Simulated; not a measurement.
{"formula": "Ag2Au8Al", "space_group": "C2/m", "property": "optical response and colour of a metal", "method": {"name": "r²SCAN", "program": "dft", "known_error": "In our tests on 21 metals, its reflectance near 633 nm missed the measured one by 4 percentage points in the median, but by 19 to 28 in copper, TiN and AuAl₂, and in an earlier test by 38 in VN."}, "notes": ["The spectrum is that of independent particles, without local fields or spin–orbit coupling. The free electrons' damping isn't calculated, but taken as 0.1 eV. The transitions between bands are smeared by 0.1 eV, and their lifetimes, which would smooth peaks and dips, are left out.", "A reflectance is a flat surface's at normal incidence, and the colour is that of its mirror reflection in daylight. They and ε are means over polarisations. The film is free-standing and has that mean ε, and the sunlight is AM1.5G. The sphere is far smaller than the wavelength, and a value for a range is a mean over photon energy.", "r²SCAN puts the filled d bands of Au too high, so any transitions from them begin too low, in a true metal by some tenths of an eV.", "The lowest plasmon is taken as the first energy at which ε₁ rises through zero with an ε₂ under 2, or under 5 if that zero is sharp."], "values": {"unscreened_plasma_energy_of_free_electrons_eV": 7.22, "least_unscreened_plasma_energy_over_polarisations_eV": 6.54, "polarisation_of_plasmon_and_onset": "in the direction in which the crystal conducts best", "lowest_plasmon_eV": null, "interband_onset_eV": null, "reflectance_percent": {"450 nm": 44, "550 nm": 75, "633 nm": 87, "650 nm": 87}, "permittivity_at_633_nm": {"ε1": -15, "ε2": 4.8}, "interband_ε2": {"0.5 eV": 100, "0.75 eV": 57, "1 eV": 27, "1.25 eV": 13, "1.5 eV": 7.5, "2 eV": 3.9, "3 eV": 7.8, "5 eV": 4.3}, "plasmonic_quality_−ε1/ε2_at_633_nm": 3.1, "colour_CIELAB": {"L*": 89, "a*": 2, "b*": 27, "C*": 27}, "sunlight_absorbed_by_an_opaque_piece_percent": 20, "daylight_through_a_10_nm_film_percent": 52, "width_of_hyperbolic_range_eV": 0.0, "absorption_of_a_small_sphere_in_water_um2_per_um3": {"400 to 700 nm": 30, "700 to 1350 nm": 1.3}, "mean_interband_ε2_from_800_to_2500_nm": 35}, "structure": {"cell": {"a": 14.744, "b": 4.138, "c": 6.441, "beta": 105.59}, "sites": [["Ag", "4i", 0.2768, 0, 0.3683], ["Au", "4i", 0.0893, 0, 0.4331], ["Au", "4i", 0.1782, 0, 0.9082], ["Au", "4i", 0.3642, 0, 0.826], ["Au", "4i", 0.4558, 0, 0.2698], ["Al", "2a", 0, 0, 0]], "relaxed_in": "r²SCAN", "starting_structure": "a calculated one from the Alexandria database"}, "ground_state": {"method": "r²SCAN", "program": "dft", "energy_above_hull_meV_per_atom": 22, "magnetic_order": "none"}, "notes_on_the_results": {"notes": ["The free electrons' plasma energy is 7.22 eV (7.6 along b, 7.4 at 30° from a and 6.5 at 46° from c). The plasmon is given for light polarised in the direction in which the crystal conducts best. That polarisation's ε₁ first rises through zero at 5.28 eV, but with an ε₂ of 4.2 that is too damped to count as a plasmon. With such a loss a zero counts only if its width is under a fifth of its energy, and this one's width is more than that energy. That polarisation has no plasmon up to 23 eV.", "Up to 8 eV, the mean ε₂ of the transitions between bands has a local peak of 7.8 at 3.1 eV. For light polarised in the direction in which the crystal conducts best, the ε₂ of the transitions between bands is already over 1 at 0.3 eV, the lowest energy that is looked at, so no onset is given.", "At 633 nm, depending on the polarisation, the reflectance runs from 85 to 89%, a contrast of 4 points.", "Between 0.5 and 5 eV, a small sphere of it in water absorbs with its most prominent peak at 2.49 eV, where its cross-section for each volume is 51 μm² per μm³ and ε is −4.1 + 4.7i for the polarisation that absorbs most. By 5 eV that cross-section has risen further, to 84. The sphere's plasmon needs ε₁ near −3.5 and a small ε₂.", "From 5.29 eV to 5.41 eV, ε₁ is negative for one polarisation and positive for another. But to count as hyperbolic it has to be larger in size than ε₂ in both, and no such range is 0.05 eV wide. Within that stretch it comes nearest at 5.33 eV, where ε is −0.07 + 4.3i at 44° from c and 0.06 + 4.2i along b."]}, "run_times": {"this_property": ["r²SCAN single point with independent-particle optics (11 atoms, 360 k-points, 180-point k-mesh for the optics, 155 bands, k·p interpolation between the k-points): 74 s on 16 vCPUs (Intel Xeon)."]}}